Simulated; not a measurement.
{"formula": "La3Pd4Al4", "space_group": "Immm", "property": "optical response and colour of a metal", "method": {"name": "r²SCAN", "program": "dft", "known_error": "In our tests on 21 metals, its reflectance near 633 nm missed the measured one by 4 percentage points in the median, but by 19 to 28 in copper, TiN and AuAl₂, and in an earlier test by 38 in VN."}, "notes": ["The spectrum is that of independent particles, without local fields or spin–orbit coupling. The free electrons' damping isn't calculated, but taken as 0.1 eV. The transitions between bands are smeared by 0.1 eV, and their lifetimes, which would smooth peaks and dips, are left out.", "A reflectance is a flat surface's at normal incidence, and the colour is that of its mirror reflection in daylight. They and ε are means over polarisations. The film is free-standing and has that mean ε, and the sunlight is AM1.5G. The sphere is far smaller than the wavelength, and a value for a range is a mean over photon energy.", "r²SCAN misplaces the f levels of La, so the transitions from or to them are unreliable.", "The lowest plasmon is taken as the first energy at which ε₁ rises through zero with an ε₂ under 2, or under 5 if that zero is sharp. The strongest peak of energy loss can lie far higher. Over 8 eV ε₁ often grazes zero, so the plasmon can be many eV wide, and another zero could have counted. Its energy hasn't been tested against measurement."], "structure": {"cell": {"a": 4.27, "b": 7.388, "c": 14.422}, "sites": [["La", "2a", 0, 0, 0], ["La", "4j", 0.5, 0, 0.3814], ["Pd", "4h", 0, 0.2154, 0.5], ["Pd", "4i", 0, 0, 0.2183], ["Al", "8l", 0, 0.3073, 0.3185]], "relaxed_in": "r²SCAN", "starting_structure": "a calculated one from the Alexandria database"}, "values": {"unscreened_plasma_energy_of_free_electrons_eV": 3.54, "least_unscreened_plasma_energy_over_polarisations_eV": 3.29, "polarisation_of_plasmon_and_onset": "along a", "lowest_plasmon_eV": 12.98, "interband_onset_eV": null, "reflectance_percent": {"450 nm": 52, "550 nm": 52, "633 nm": 55, "650 nm": 56}, "permittivity_at_633_nm": {"ε1": -2.8, "ε2": 17}, "interband_ε2": {"0.5 eV": 57, "0.75 eV": 40, "1 eV": 34, "1.25 eV": 29, "1.5 eV": 27, "2 eV": 17, "3 eV": 12, "5 eV": 6.6}, "plasmonic_quality_−ε1/ε2_at_633_nm": 0.16, "colour_CIELAB": {"L*": 77, "a*": 2, "b*": 0, "C*": 2}, "sunlight_absorbed_by_an_opaque_piece_percent": 42, "daylight_through_a_10_nm_film_percent": 26, "width_of_hyperbolic_range_eV": 0.0, "absorption_of_a_small_sphere_in_water_um2_per_um3": {"400 to 700 nm": 17, "700 to 1350 nm": 5.2}, "mean_interband_ε2_from_800_to_2500_nm": 36}, "ground_state": {"method": "r²SCAN", "program": "dft", "energy_above_hull_meV_per_atom": 0, "magnetic_order": "none"}, "notes_on_the_results": {"notes": ["The free electrons' plasma energy is 3.54 eV (4.0 along a, 3.3 along b and 3.3 along c). The plasmon is given for light polarised along a, where the crystal conducts best. That polarisation's ε₁ first rises through zero at 3.11 eV, but with an ε₂ of 9.4 that is too damped to count as a plasmon. The lowest zero that is sharp, or has little loss, is the plasmon at 12.98 eV.", "For light polarised along a, the ε₂ of the transitions between bands is already over 1 at 0.3 eV, the lowest energy that is looked at, so no onset is given. A clear window, in which it stays under 1 just above the plasmon, is looked for only where the plasmon lies under 5 eV.", "At 633 nm, depending on the polarisation, it reflects 58% along a, 52% along b and 55% along c, a contrast of 5 points by the unrounded values.", "The absorption of a small sphere of it in water has no strong, clear peak between 0.5 and 5 eV, but rises to 69 μm² per μm³ by 5 eV. The sphere's plasmon needs ε₁ near −3.5 and a small ε₂.", "From 0.87 eV to 1.48 eV, ε₁ is negative for one polarisation and positive for another, and that is the widest of several such stretches. But to count as hyperbolic it has to be larger in size than ε₂ in both, and no such range is 0.05 eV wide. Within that stretch it comes nearest at 1.04 eV, where ε is −6.6 + 36i along a, 6.2 + 32i along b and −7.3 + 34i along c."]}, "run_times": {"this_property": ["r²SCAN single point with independent-particle optics (11 atoms, 240 k-points, 122 empty bands): 68 min on 4 vCPUs (AMD EPYC)."]}}